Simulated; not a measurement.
{"material": "amorphous Zn₅₈Si₂₉Al₁₃ oxide", "family": "amorphous oxide semiconductors", "design": {"base": "Zn", "second": "Al", "second_percent": 13, "third": "Si", "third_percent": 29, "fourth": null, "fourth_percent": 0}, "nominal_atomic_percent": {"Al": 5.52, "O": 57.54, "Si": 12.31, "Zn": 24.63}, "method": "One cell of this glass, which learned potentials quenched from the melt and DFT then relaxed. One cell's values scatter about the glass's. Springs kept the hot anions from pairing. So fast a quench leaves more disorder than a real glass has, and the composition may really crystallise or unmix. VASP then calculated the cells in r²SCAN+rVV10 at one k-point, without spin. A cell counts as relaxed if no force is over 0.15 eV/Å. A learned potential proposes how the ions follow a strain or a field, and directions in which it slides are pinned. That can leave one cell's modulus a fifth too high. The moduli are Voigt's averages, an upper bound. Neighbours are counted within 1.32 times the cation's usual distance to its three nearest anions, and their means are over the cations. The mean bond length averages each kind of bond's median. The formation energy is from the elements' crystals and molecules, whose runs had their own cutoff and k-meshes, with no correction. The electrons' responses are plain r²SCAN's. The spectrum is of independent electrons on a finer mesh, with the empty bands raised by HSE06's shift. Tauc's line is fitted where α is 30,000 to 200,000 per cm, and no gap is given where it ends well below the cells' lowest transitions. The index is at 633 nm, from ε∞ in a finite field, with that spectrum's dispersion.", "check_against_measurements": {"summary": "Against measurements on dense films and bulk glasses of oxides and oxynitrides, this method's mean error, and its root-mean-square error in a change, were: density 1% low and 5% (45 cases); Young's modulus 18% low and 21% (29 cases); index 1% high and 3% (34 cases); dielectric constant κ 3% low and 37% (76 cases); Tauc gap 13% low and 23% (31 cases, and 1 with no value). Over amorphous materials of all sorts, they were 1% high and 2% for 50 bond lengths, and 1% high and 13% for 53 coordination numbers. No formation energy or thermal conductivity was compared.", "properties": {"density": {"bar": "met", "least_change_taken_as_resolved": "12%"}, "Young's modulus": {"bar": "missed, with an error in a change of 21% (23% among films), against a bar of 11% and 64% for predicting no change", "least_change_taken_as_resolved": "26%"}, "refractive index": {"bar": "missed, with an error in a change of 4.1% among films, against a bar of 3.5% and 19% for predicting no change", "least_change_taken_as_resolved": "7%"}, "dielectric constant κ": {"bar": "missed, with an error in a change of 37% (45% among films), against a bar of 15% and 90% for predicting no change", "least_change_taken_as_resolved": "57%"}, "mean bond length": {"bar": "missed, with an error in a change of 2.7% among films, against a bar of 2% and 22% for predicting no change", "least_change_taken_as_resolved": "4%"}, "mean coordination number": {"bar": "missed, with an error in a change of 13% (15% among films), against a bar of 10% and 69% for predicting no change", "least_change_taken_as_resolved": "17%"}}}, "atoms_in_the_cell": {"Al": 6, "O": 58, "Si": 12, "Zn": 25}, "density_g_per_cm3": 4.127, "youngs_modulus_gpa": 92.986, "mean_coordination": 4.326, "mean_bond_length_angstrom": 1.881, "formation_energy_ev_per_atom": -2.309, "static_dielectric_constant": 10.062, "refractive_index": 1.753, "bulk_modulus_gpa": 83.883, "shear_modulus_gpa": 35.349, "electronic_dielectric_constant": 3.005, "hse06_gap_between_levels_at_gamma_ev": 3.937, "failures": [], "structure_from_the_learned_potential": {"cubic_cell_side_angstrom": 10.767, "positions_angstrom": {"Al": [[3.695, 0.806, 10.599], [1.017, 4.531, 10.048], [0.455, 10.354, 3.024], [8.082, 2.024, 6.944], [7.102, 4.513, 6.56], [10.063, 3.488, 8.154]], "O": [[10.198, 4.998, 9.367], [8.711, 3.533, 1.673], [1.317, 1.994, 5.323], [8.923, 2.337, 4.654], [1.41, 9.05, 2.03], [1.099, 3.521, 0.672], [2.015, 5.936, 10.026], [6.771, 3.426, 10.256], [6.884, 8.622, 0.097], [7.959, 0.423, 5.985], [5.21, 10.241, 2.772], [1.39, 5.952, 4.983], [2.075, 2.769, 2.961], [9.782, 2.552, 9.765], [6.409, 2.853, 6.485], [8.676, 7.13, 7.048], [1.322, 6.33, 2.411], [2.782, 5.041, 7.021], [10.553, 4.379, 3.645], [0.99, 7.003, 7.384], [10.62, 1.02, 2.066], [3.134, 7.552, 1.003], [3.067, 7.882, 3.728], [9.783, 10.559, 10.484], [0.96, 8.913, 9.495], [4.324, 1.983, 0.946], [3.785, 8.201, 7.376], [9.941, 1.986, 7.121], [2.0, 0.591, 10.724], [7.436, 6.207, 9.989], [7.316, 1.135, 8.343], [2.089, 0.091, 3.712], [4.527, 6.738, 9.689], [6.236, 8.886, 7.86], [0.138, 4.531, 6.787], [3.954, 1.624, 4.405], [8.354, 3.805, 7.602], [4.312, 9.908, 10.712], [4.035, 4.993, 0.777], [2.042, 10.736, 7.443], [6.013, 5.717, 7.21], [7.299, 0.779, 0.701], [7.769, 8.02, 3.823], [5.342, 8.899, 5.238], [4.563, 10.731, 6.798], [9.771, 9.821, 7.923], [3.274, 2.367, 6.97], [4.378, 3.961, 8.752], [9.991, 6.933, 3.8], [4.144, 1.2, 8.961], [6.224, 2.851, 3.141], [9.757, 9.276, 2.482], [10.292, 10.723, 4.676], [9.298, 8.009, 9.812], [7.881, 0.207, 3.42], [8.643, 7.103, 1.468], [7.663, 4.982, 4.971], [1.63, 3.438, 8.766]], "Si": [[2.339, 1.688, 4.114], [3.016, 3.639, 7.953], [0.446, 5.834, 3.68], [3.418, 0.84, 7.536], [3.369, 6.267, 0.027], [1.289, 5.655, 6.55], [9.048, 7.896, 2.84], [8.827, 0.697, 4.618], [2.249, 7.694, 2.401], [10.174, 9.406, 9.43], [4.98, 9.156, 6.763], [8.039, 7.496, 0.015]], "Zn": [[8.409, 1.172, 9.888], [0.393, 1.55, 0.052], [5.585, 4.907, 10.224], [2.069, 9.464, 0.235], [5.82, 2.425, 8.761], [8.291, 6.766, 5.241], [1.912, 8.718, 7.796], [4.259, 6.265, 7.679], [8.877, 0.164, 1.668], [6.011, 10.132, 1.032], [10.723, 3.025, 2.227], [7.148, 6.939, 8.124], [4.937, 1.392, 2.668], [10.025, 6.649, 8.301], [3.739, 9.62, 3.893], [6.885, 2.617, 1.295], [8.676, 4.134, 10.561], [2.991, 3.402, 1.394], [7.883, 10.03, 7.563], [10.593, 3.205, 5.29], [5.242, 8.582, 9.695], [8.042, 3.79, 3.503], [6.631, 9.575, 3.972], [0.391, 0.597, 6.501], [5.496, 2.576, 4.914]]}}, "structure_relaxed_by_dft": {"cubic_cell_side_angstrom": 10.72, "positions_angstrom": {"Al": [[3.697, 0.826, 10.545], [0.999, 4.532, 10.011], [0.435, 10.306, 3.002], [8.042, 1.992, 6.907], [7.057, 4.471, 6.538], [10.016, 3.48, 8.122]], "O": [[10.147, 5.012, 9.315], [8.647, 3.545, 1.655], [1.291, 1.949, 5.328], [8.84, 2.319, 4.667], [1.38, 8.999, 2.029], [1.093, 3.536, 0.69], [2.028, 5.913, 9.972], [6.751, 3.406, 10.182], [6.86, 8.564, 0.119], [7.911, 0.376, 5.954], [5.167, 10.178, 2.763], [1.414, 5.891, 4.94], [2.078, 2.776, 2.981], [9.752, 2.573, 9.73], [6.366, 2.816, 6.476], [8.625, 7.238, 7.003], [1.31, 6.271, 2.371], [2.764, 5.023, 7.006], [10.469, 4.352, 3.643], [0.983, 7.001, 7.315], [10.56, 1.033, 2.062], [3.135, 7.532, 1.014], [3.026, 7.827, 3.741], [9.753, 10.537, 10.428], [0.992, 8.853, 9.485], [4.339, 2.002, 0.931], [3.785, 8.164, 7.363], [9.888, 1.975, 7.1], [2.006, 0.612, 10.688], [7.434, 6.158, 9.94], [7.297, 1.089, 8.298], [2.062, 0.081, 3.685], [4.536, 6.71, 9.659], [6.228, 8.846, 7.844], [0.122, 4.527, 6.76], [3.934, 1.572, 4.41], [8.311, 3.79, 7.574], [4.284, 9.871, 10.666], [4.037, 4.981, 0.809], [2.044, 10.675, 7.411], [5.989, 5.681, 7.191], [7.245, 0.782, 0.68], [7.71, 7.956, 3.757], [5.34, 8.798, 5.219], [4.557, 10.677, 6.735], [9.827, 9.803, 7.861], [3.264, 2.366, 6.927], [4.346, 3.943, 8.738], [9.969, 6.922, 3.799], [4.148, 1.187, 8.904], [6.166, 2.856, 3.128], [9.693, 9.244, 2.443], [10.225, 10.645, 4.645], [9.254, 8.005, 9.738], [7.812, 0.213, 3.381], [8.665, 7.033, 1.439], [7.625, 4.966, 4.965], [1.596, 3.421, 8.731]], "Si": [[2.318, 1.668, 4.117], [2.992, 3.621, 7.93], [0.442, 5.794, 3.658], [3.416, 0.834, 7.48], [3.373, 6.245, 0.041], [1.286, 5.635, 6.511], [9.019, 7.849, 2.813], [8.764, 0.676, 4.586], [2.224, 7.647, 2.397], [10.174, 9.381, 9.39], [4.982, 9.105, 6.734], [8.029, 7.456, 0.01]], "Zn": [[8.372, 1.21, 9.843], [0.401, 1.562, 0.036], [5.567, 4.88, 10.17], [2.113, 9.426, 0.253], [5.807, 2.4, 8.698], [8.213, 6.761, 5.224], [1.916, 8.685, 7.761], [4.236, 6.231, 7.654], [8.823, 0.173, 1.635], [5.991, 10.073, 1.036], [10.645, 3.025, 2.209], [7.119, 6.912, 8.089], [4.9, 1.373, 2.66], [9.973, 6.644, 8.228], [3.701, 9.569, 3.882], [6.813, 2.618, 1.277], [8.618, 4.179, 10.5], [2.979, 3.403, 1.411], [7.91, 9.928, 7.519], [10.537, 3.165, 5.281], [5.222, 8.56, 9.642], [7.992, 3.798, 3.48], [6.593, 9.519, 3.955], [0.336, 0.525, 6.52], [5.457, 2.563, 4.896]]}}, "run_times": ["melt and quench on the learned potential PET-MAD-S 1.6 (with VASP's single points, to correct its pressure), 6 runs (99 to 101 atoms): 1,562 to 3,912 s each on 16 vCPUs (AMD EPYC, Intel Xeon).", "r²SCAN+rVV10 relaxation in VASP, 6 runs (99 to 101 atoms): 711 to 1,678 s each on 16 vCPUs (AMD EPYC, Intel Xeon).", "r²SCAN response to a field in VASP, 4 runs (99 to 101 atoms): 1,383 to 2,511 s each on 16 vCPUs (AMD EPYC).", "r²SCAN+rVV10 force constants in VASP, 4 runs (99 to 101 atoms): 1,181 to 2,147 s each on 16 vCPUs (AMD EPYC).", "r²SCAN+rVV10 elastic constants in VASP, 6 runs (99 to 101 atoms): 1,684 to 2,559 s each on 16 vCPUs (AMD EPYC, Intel Xeon).", "HSE06 levels in VASP, 4 runs (99 to 101 atoms): 265 to 499 s each on 16 vCPUs (AMD EPYC).", "r²SCAN optical spectrum in VASP, 4 runs (99 to 101 atoms): 1,210 to 1,744 s each on 16 vCPUs (AMD EPYC, Intel Xeon)."]}